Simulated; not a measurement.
{"material": "amorphous Ti₀.₉Al₀.₁O₁.₉₅ on monolayer MoS₂", "family": "amorphous insulators on monolayer channels", "design": {"channel": "MoS2", "host": "Ti", "guest": "Al", "share": 0.1, "nitrogen": 0}, "what": "one periodic stack of amorphous Ti₀.₉Al₀.₁O₁.₉₅ and monolayer MoS₂, with two interfaces", "formula": "Al4Mo12Ti36H8O82S24", "method": "A stack is periodic, with one perfect trigonal prismatic sheet of 12 formula units between the two faces of a film of the insulator. The film was melted and quenched alone by the learned potential PET-MAD, with every mass set to 25 u, and four hydrogens on each face, which extra anions balance (two H₂O in an oxide). Restraints kept it within 21 Å, the anions apart, and each hydrogen on an anion near its face. That potential, with D3's dispersion, laid the sheet on the film and set the stack's height. Then r²SCAN+rVV10 relaxed its atoms for up to about eight steps at Γ, and r²SCAN at one other k-point lined up the sheet and the film's middle by the potentials at their atoms. The insulator's edges are medians over 6 cells of the glass alone, which PET-MAD quenched and r²SCAN relaxed. They are from PBE0 with 1/ε∞ of exact exchange, in one snapshot of PET-MAD's zero-point and 300 K vibrations. The sheet is cut from the 2H crystal, as r²SCAN+rVV10 relaxes that. Its edges are the free sheet's in HSE06, each moved as spin–orbit coupling moves r²SCAN's. The code is our DFT code, but for the crystal, the spin–orbit shifts and the glass's ε∞, which are VASP's.", "check_against_measurements": {"summary": "This method failed its check, against 20 barriers for holes by photoemission on MoS₂ and WS₂ of one or more layers. A change of insulator was 1.31 eV off (root mean square), where 0.5 was allowed and predicting no change gives 1.28. The values were 1.0 eV off, and the worst, one each of TiO₂ and ZnO, 2.5 eV. Three changes of channel on silica were 0.95 eV off, against 0.57. Six conduction edges by internal photoemission were from 0.4 eV too low to 1.4 eV too high. These figures are from before hydrogen was tethered to the anions in the melt. The channel's gap, which the barrier for electrons subtracts, is unchecked, as are the density, the permittivity and the bonds.", "properties": {}}, "caveats": ["The barriers rest on the dipoles of the film's faces, which the potential and the assumed amount of hydrogen set, and the standard errors leave that out. The potential feels no long-range field, and nothing keeps a film unpolarised. So a stack's barriers are for the film's middle, between faces whose own can differ by 2 eV. An insulator that is grown on a sheet may meet it quite differently, and its screening of the sheet's gap isn't included.", "A stack has a gap if r²SCAN gives it over 0.3 eV at its one k-point. The others are averaged in, and the mean is unsound if they are the majority.", "By our own rule, a cell is partly crystallised if its cations' strongest Bragg peak is over half a perfect crystal's. Glassy ones have 0.15 to 0.4 of it, and some lie between.", "The hybrid's gaps of these glasses can miss those of real films by about 2 eV either way. Silica's is 9.9 eV against a measured 8.9 (Afanas'ev and Stesmans, 2000).", "The quick quench leaves defects in some films, such as molecules of water, or silicon with under four anions."], "against_photoemission": "This very pair wasn't compared. In the check's TiO₂ on monolayer MoS₂, the barrier for holes is within 0.1 eV of one group's measured value. In the check's TiO₂ on multilayer MoS₂, the barrier for holes is 2.49 eV above one group's measured value. Those two groups' measurements conflict by about 2.5 eV, once the calculated change with thickness is allowed for. This design may miss by another amount.", "this_stack": {"electron_barrier_ev": 0.405, "hole_barrier_ev": 2.262, "r2scan_gap_at_one_k_point_ev": 1.58}, "mean_of_all_stacks": {"electron_barrier_ev": 0.378, "hole_barrier_ev": 2.288, "percent_with_a_gap": 100.0}, "partly_crystallised": false, "strongest_bragg_peak_of_the_cations": 0.228, "closest_pair_across_without_hydrogen": {"atoms": "S–O", "angstrom": 2.9}, "hydrogens_on_no_anion": 0, "quench_ps": 14.7, "structure_from_learned_potential": {"lattice_angstrom": [[11.0, 0.0, 0.0], [-5.5, 9.526, 0.0], [0.0, 0.0, 24.159]], "sites_fractional": [["Mo", 0.1668, 0.664, 0.0553], ["S", 0.8333, 0.3298, 0.991], ["S", 0.833, 0.3319, 0.1197], ["Mo", 0.334, 0.9993, 0.0564], ["S", 0.0005, 0.6654, 0.9909], ["S", 0.9994, 0.6625, 0.1184], ["Mo", 0.1666, 0.1645, 0.056], ["S", 0.8347, 0.833, 0.9914], ["S", 0.8328, 0.8312, 0.1201], ["Mo", 0.333, 0.4977, 0.0555], ["S", 0.0004, 0.1646, 0.9914], ["S", 0.9998, 0.1652, 0.1204], ["Mo", 0.5005, 0.8321, 0.0558], ["S", 0.1658, 0.4969, 0.9914], ["S", 0.1665, 0.498, 0.1199], ["Mo", 0.4995, 0.3308, 0.0551], ["S", 0.1681, 0.998, 0.9931], ["S", 0.1667, 0.9984, 0.1207], ["Mo", 0.6667, 0.6647, 0.0553], ["S", 0.3321, 0.3304, 0.9911], ["S", 0.3342, 0.3321, 0.12], ["Mo", 0.8336, 0.9987, 0.0559], ["S", 0.4998, 0.6652, 0.9912], ["S", 0.5005, 0.6651, 0.1197], ["Mo", 0.6665, 0.1647, 0.0557], ["S", 0.3336, 0.8327, 0.9918], ["S", 0.3331, 0.8323, 0.1195], ["Mo", 0.8322, 0.4966, 0.0546], ["S", 0.4998, 0.1643, 0.9914], ["S", 0.501, 0.1664, 0.1201], ["Mo", 0.0005, 0.8316, 0.0561], ["S", 0.6657, 0.4978, 0.9906], ["S", 0.6655, 0.4974, 0.119], ["Mo", 0.9997, 0.3307, 0.0557], ["S", 0.6673, 0.9987, 0.9914], ["S", 0.6665, 0.9986, 0.1203], ["O", 0.2083, 0.281, 0.5139], ["O", 0.0214, 0.9826, 0.7729], ["O", 0.2556, 0.5211, 0.6561], ["Ti", 0.9082, 0.9933, 0.6077], ["O", 0.3574, 0.2533, 0.8236], ["Ti", 0.2274, 0.2441, 0.4339], ["Ti", 0.4949, 0.7099, 0.3817], ["O", 0.4871, 0.1192, 0.3643], ["O", 0.3587, 0.7047, 0.2266], ["Ti", 0.6705, 0.9284, 0.7223], ["O", 0.0595, 0.5871, 0.4097], ["O", 0.7063, 0.1227, 0.3022], ["O", 0.6241, 0.0381, 0.662], ["O", 0.3693, 0.9434, 0.2963], ["O", 0.8034, 0.0937, 0.4047], ["Ti", 0.2476, 0.1033, 0.6602], ["Ti", 0.5537, 0.9056, 0.6004], ["Ti", 0.9552, 0.1044, 0.7518], ["O", 0.6442, 0.6511, 0.3619], ["O", 0.1611, 0.9019, 0.3816], ["Ti", 0.5466, 0.9938, 0.3347], ["O", 0.1664, 0.0388, 0.2989], ["O", 0.7409, 0.5876, 0.5098], ["Ti", 0.1403, 0.4122, 0.7981], ["O", 0.9065, 0.6007, 0.5815], ["O", 0.5891, 0.5835, 0.6462], ["O", 0.5484, 0.8269, 0.3127], ["Ti", 0.8735, 0.0196, 0.4638], ["O", 0.1373, 0.9171, 0.6825], ["O", 0.7017, 0.0349, 0.4972], ["O", 0.0526, 0.291, 0.719], ["Ti", 0.7364, 0.6499, 0.296], ["O", 0.2142, 0.3852, 0.4095], ["Ti", 0.3841, 0.3032, 0.5527], ["Ti", 0.1774, 0.5206, 0.3666], ["O", 0.5784, 0.4508, 0.7492], ["O", 0.676, 0.7668, 0.7339], ["Ti", 0.0918, 0.8543, 0.7596], ["O", 0.7121, 0.903, 0.5966], ["O", 0.906, 0.6883, 0.4253], ["Ti", 0.4576, 0.2599, 0.7513], ["Al", 0.3034, 0.0447, 0.3428], ["Ti", 0.3922, 0.9403, 0.7904], ["O", 0.0542, 0.0806, 0.4271], ["O", 0.0909, 0.2235, 0.8108], ["Al", 0.466, 0.6712, 0.2696], ["Ti", 0.9771, 0.9643, 0.3514], ["Ti", 0.2571, 0.7711, 0.2609], ["O", 0.503, 0.1292, 0.7775], ["O", 0.2401, 0.799, 0.7455], ["O", 0.2306, 0.97, 0.8083], ["O", 0.3967, 0.2629, 0.475], ["O", 0.3329, 0.2093, 0.3788], ["Al", 0.1716, 0.1109, 0.8215], ["O", 0.217, 0.4828, 0.8651], ["Ti", 0.3061, 0.6903, 0.7091], ["Ti", 0.849, 0.5046, 0.3918], ["O", 0.0959, 0.125, 0.6421], ["Ti", 0.1406, 0.323, 0.6532], ["O", 0.8579, 0.6444, 0.6905], ["O", 0.8849, 0.8232, 0.3012], ["O", 0.5923, 0.6269, 0.252], ["O", 0.7334, 0.3166, 0.6061], ["O", 0.654, 0.4419, 0.4166], ["Ti", 0.2696, 0.9324, 0.5472], ["Ti", 0.1151, 0.7735, 0.4346], ["O", 0.9545, 0.2471, 0.4748], ["O", 0.0683, 0.6056, 0.6838], ["O", 0.8247, 0.8775, 0.4027], ["O", 0.841, 0.6239, 0.224], ["Ti", 0.4237, 0.5531, 0.62], ["O", 0.4306, 0.5233, 0.5469], ["O", 0.4693, 0.1997, 0.6752], ["O", 0.8039, 0.3155, 0.3913], ["Ti", 0.0152, 0.7118, 0.6377], ["O", 0.3267, 0.6535, 0.4225], ["O", 0.4636, 0.9948, 0.5597], ["Ti", 0.5104, 0.2603, 0.419], ["Ti", 0.0804, 0.3342, 0.5285], ["O", 0.286, 0.5662, 0.7586], ["O", 0.289, 0.1008, 0.5787], ["O", 0.4136, 0.8835, 0.8576], ["O", 0.5251, 0.9029, 0.4064], ["O", 0.0305, 0.3761, 0.3337], ["Al", 0.7459, 0.4423, 0.5526], ["Ti", 0.5132, 0.9625, 0.4802], ["O", 0.1894, 0.801, 0.5983], ["O", 0.1103, 0.053, 0.8881], ["O", 0.806, 0.8312, 0.4961], ["O", 0.5699, 0.1533, 0.4628], ["O", 0.4518, 0.7501, 0.6447], ["O", 0.8574, 0.0177, 0.6852], ["O", 0.2718, 0.1899, 0.7286], ["O", 0.1168, 0.7964, 0.2284], ["Ti", 0.3737, 0.6204, 0.4947], ["Ti", 0.7227, 0.6787, 0.4378], ["Ti", 0.9292, 0.5229, 0.739], ["O", 0.9684, 0.6819, 0.7841], ["Ti", 0.8952, 0.7501, 0.5338], ["Ti", 0.6817, 0.6139, 0.71], ["O", 0.076, 0.8353, 0.5049], ["O", 0.9336, 0.8384, 0.6037], ["O", 0.7708, 0.3561, 0.7178], ["Ti", 0.8699, 0.1994, 0.3432], ["O", 0.3028, 0.8819, 0.4734], ["O", 0.9577, 0.0985, 0.3205], ["O", 0.3262, 0.3483, 0.626], ["O", 0.3691, 0.5746, 0.3307], ["O", 0.5584, 0.3643, 0.5616], ["O", 0.5425, 0.6532, 0.4509], ["O", 0.1909, 0.5232, 0.5194], ["O", 0.1845, 0.6552, 0.3158], ["O", 0.7774, 0.0421, 0.7777], ["O", 0.0008, 0.4512, 0.789], ["O", 0.0205, 0.3084, 0.6011], ["O", 0.8084, 0.5332, 0.3249], ["Ti", 0.7765, 0.2301, 0.462], ["O", 0.4795, 0.855, 0.7458], ["O", 0.4677, 0.7887, 0.5271], ["Ti", 0.6552, 0.2279, 0.6656], ["O", 0.8152, 0.3837, 0.4992], ["O", 0.953, 0.067, 0.5403], ["H", 0.1106, 0.8734, 0.2457], ["H", 0.8258, 0.5299, 0.2214], ["H", 0.9451, 0.6853, 0.2271], ["H", 0.1788, 0.1208, 0.2797], ["H", 0.2743, 0.5831, 0.8697], ["H", 0.3788, 0.899, 0.892], ["H", 0.0873, 0.9578, 0.8943], ["H", 0.4047, 0.2688, 0.8585]]}, "structure_after_r2scan": {"lattice_angstrom": [[11.0, 0.0, 0.0], [-5.5, 9.526, 0.0], [0.0, 0.0, 24.159]], "sites_fractional": [["Mo", 0.1309, 0.6209, 0.055], ["S", 0.7974, 0.287, 0.9908], ["S", 0.7972, 0.2881, 0.1203], ["Mo", 0.2975, 0.9552, 0.0557], ["S", 0.9639, 0.6214, 0.9906], ["S", 0.9647, 0.6193, 0.1191], ["Mo", 0.1304, 0.1217, 0.0555], ["S", 0.7981, 0.7885, 0.9911], ["S", 0.7968, 0.7878, 0.1206], ["Mo", 0.2976, 0.4548, 0.0555], ["S", 0.9639, 0.1213, 0.9909], ["S", 0.9641, 0.1215, 0.1205], ["Mo", 0.4646, 0.7881, 0.0556], ["S", 0.1303, 0.4536, 0.9911], ["S", 0.1312, 0.4552, 0.1203], ["Mo", 0.4637, 0.288, 0.0553], ["S", 0.1295, 0.9527, 0.9925], ["S", 0.1306, 0.9555, 0.1204], ["Mo", 0.631, 0.6215, 0.0555], ["S", 0.2968, 0.2879, 0.9907], ["S", 0.2975, 0.2882, 0.1202], ["Mo", 0.7976, 0.9548, 0.0558], ["S", 0.4643, 0.6215, 0.9908], ["S", 0.4647, 0.6213, 0.12], ["Mo", 0.6307, 0.1211, 0.0557], ["S", 0.2982, 0.7888, 0.9908], ["S", 0.2973, 0.7889, 0.1192], ["Mo", 0.7971, 0.4539, 0.055], ["S", 0.464, 0.1211, 0.9907], ["S", 0.4641, 0.1219, 0.1203], ["Mo", 0.9634, 0.787, 0.0562], ["S", 0.6304, 0.4546, 0.9906], ["S", 0.6305, 0.4543, 0.1199], ["Mo", 0.9641, 0.2878, 0.0558], ["S", 0.631, 0.9548, 0.9909], ["S", 0.6306, 0.9543, 0.1206], ["O", 0.2141, 0.2898, 0.5164], ["O", 0.0355, 0.9972, 0.7722], ["O", 0.2647, 0.5302, 0.6558], ["Ti", 0.9174, 0.9981, 0.6073], ["O", 0.3767, 0.2719, 0.8203], ["Ti", 0.2368, 0.258, 0.4363], ["Ti", 0.5024, 0.7251, 0.3817], ["O", 0.492, 0.1296, 0.3646], ["O", 0.3581, 0.7062, 0.2287], ["Ti", 0.6824, 0.9403, 0.7212], ["O", 0.0673, 0.6021, 0.4139], ["O", 0.7132, 0.1321, 0.3028], ["O", 0.6361, 0.0495, 0.66], ["O", 0.3713, 0.9523, 0.2968], ["O", 0.818, 0.111, 0.4055], ["Ti", 0.2581, 0.1145, 0.6598], ["Ti", 0.5639, 0.9142, 0.5992], ["Ti", 0.9669, 0.1158, 0.752], ["O", 0.652, 0.6717, 0.3631], ["O", 0.1615, 0.9169, 0.3828], ["Ti", 0.5521, 0.0048, 0.3342], ["O", 0.1767, 0.053, 0.298], ["O", 0.7343, 0.597, 0.5132], ["Ti", 0.1505, 0.4268, 0.7978], ["O", 0.9204, 0.6101, 0.5759], ["O", 0.5972, 0.5924, 0.6463], ["O", 0.5494, 0.8359, 0.312], ["Ti", 0.8829, 0.031, 0.4657], ["O", 0.1468, 0.9277, 0.6822], ["O", 0.7121, 0.0457, 0.4961], ["O", 0.0605, 0.3004, 0.7181], ["Ti", 0.7468, 0.6621, 0.2984], ["O", 0.2296, 0.4063, 0.4163], ["Ti", 0.3934, 0.3149, 0.5535], ["Ti", 0.1872, 0.5363, 0.3696], ["O", 0.598, 0.4627, 0.7484], ["O", 0.6867, 0.7777, 0.7329], ["Ti", 0.1045, 0.8665, 0.7583], ["O", 0.7213, 0.9081, 0.5974], ["O", 0.9156, 0.6995, 0.4411], ["Ti", 0.4757, 0.2713, 0.7491], ["Al", 0.3092, 0.0564, 0.3429], ["Ti", 0.4031, 0.9507, 0.7902], ["O", 0.063, 0.0993, 0.4283], ["O", 0.1071, 0.2396, 0.8088], ["Al", 0.4703, 0.6773, 0.2704], ["Ti", 0.9889, 0.9749, 0.3518], ["Ti", 0.2616, 0.7782, 0.2624], ["O", 0.5164, 0.1384, 0.7762], ["O", 0.2493, 0.8086, 0.7463], ["O", 0.2452, 0.9859, 0.8063], ["O", 0.4016, 0.2678, 0.4766], ["O", 0.3396, 0.2229, 0.3795], ["Al", 0.1916, 0.1291, 0.8193], ["O", 0.2218, 0.5011, 0.8644], ["Ti", 0.3157, 0.702, 0.7083], ["Ti", 0.8594, 0.5142, 0.4028], ["O", 0.1055, 0.1345, 0.6418], ["Ti", 0.1493, 0.3322, 0.653], ["O", 0.866, 0.6526, 0.6848], ["O", 0.8949, 0.8358, 0.3011], ["O", 0.5984, 0.6339, 0.2555], ["O", 0.7478, 0.3215, 0.5972], ["O", 0.6517, 0.4567, 0.4185], ["Ti", 0.2795, 0.9462, 0.5472], ["Ti", 0.1294, 0.7928, 0.4376], ["O", 0.9592, 0.265, 0.4783], ["O", 0.08, 0.6192, 0.6815], ["O", 0.8399, 0.8895, 0.4034], ["O", 0.8386, 0.619, 0.2292], ["Ti", 0.4321, 0.5628, 0.6202], ["O", 0.4366, 0.531, 0.5469], ["O", 0.4844, 0.2124, 0.6732], ["O", 0.8075, 0.3257, 0.3893], ["Ti", 0.0232, 0.7222, 0.6336], ["O", 0.3359, 0.6721, 0.4238], ["O", 0.477, 0.0085, 0.5586], ["Ti", 0.5162, 0.2734, 0.4188], ["Ti", 0.0915, 0.3508, 0.5295], ["O", 0.2964, 0.5778, 0.758], ["O", 0.3, 0.1125, 0.5796], ["O", 0.4204, 0.8875, 0.8566], ["O", 0.5376, 0.9181, 0.4057], ["O", 0.0427, 0.3865, 0.3379], ["Al", 0.7538, 0.4533, 0.5485], ["Ti", 0.5235, 0.9768, 0.4807], ["O", 0.204, 0.8141, 0.5979], ["O", 0.1392, 0.0842, 0.8871], ["O", 0.8117, 0.8422, 0.4967], ["O", 0.579, 0.1656, 0.463], ["O", 0.4606, 0.7601, 0.6436], ["O", 0.8687, 0.0271, 0.6849], ["O", 0.2872, 0.2012, 0.7279], ["O", 0.1142, 0.7896, 0.229], ["Ti", 0.3811, 0.6313, 0.495], ["Ti", 0.7246, 0.6887, 0.4377], ["Ti", 0.9404, 0.5338, 0.7355], ["O", 0.974, 0.6919, 0.7793], ["Ti", 0.9022, 0.7544, 0.5277], ["Ti", 0.6942, 0.6253, 0.709], ["O", 0.0977, 0.8638, 0.5057], ["O", 0.9491, 0.8485, 0.5995], ["O", 0.7826, 0.3661, 0.7106], ["Ti", 0.8809, 0.2105, 0.3425], ["O", 0.3157, 0.8945, 0.4724], ["O", 0.9659, 0.1085, 0.3212], ["O", 0.3364, 0.3577, 0.6268], ["O", 0.3757, 0.5845, 0.3329], ["O", 0.5675, 0.3732, 0.563], ["O", 0.5493, 0.6666, 0.4519], ["O", 0.1996, 0.5397, 0.5213], ["O", 0.1921, 0.6687, 0.32], ["O", 0.7876, 0.0526, 0.777], ["O", 0.0072, 0.4603, 0.7862], ["O", 0.0296, 0.3209, 0.6015], ["O", 0.826, 0.5635, 0.3376], ["Ti", 0.7839, 0.2415, 0.4595], ["O", 0.4887, 0.8664, 0.7429], ["O", 0.4779, 0.8, 0.5269], ["Ti", 0.6685, 0.2394, 0.6587], ["O", 0.821, 0.411, 0.488], ["O", 0.96, 0.0774, 0.5405], ["H", 0.111, 0.8723, 0.2416], ["H", 0.8142, 0.5231, 0.2224], ["H", 0.9435, 0.6754, 0.2293], ["H", 0.1905, 0.1356, 0.2789], ["H", 0.274, 0.6002, 0.8728], ["H", 0.4438, 0.9263, 0.8935], ["H", 0.1437, 0.0047, 0.9007], ["H", 0.422, 0.2989, 0.8558]]}, "definitions": "The barrier for holes is the channel's valence edge less the insulator's, and that for electrons is the insulator's conduction edge less the channel's. By our own rule, the glass's valence edge passes over one filled level for every 20 anions, which in oxides usually puts it 0.2 to 0.7 eV under the highest, and with nitrogen can put it further. Its conduction edge passes over up to as many empty levels that are spread over fewer than ten atoms.", "run_times": ["r²SCAN and HSE06 on the channel in our DFT code, 2 runs (3 to 12 atoms): 8 to 30 s each on 16 vCPUs (AMD EPYC, Intel Xeon).", "melt, quench and vibrations of the glass with PET-MAD, 6 runs (106 atoms): 2,330 to 3,290 s each on 4 vCPUs (AMD EPYC).", "r²SCAN relaxation of the glass in our DFT code, 6 runs (106 atoms): 191 to 702 s each on 16 vCPUs (AMD EPYC, Intel Xeon).", "levels of the glass in our DFT code, once with HSE06 and twice with dielectric-dependent PBE0, 6 runs (106 atoms): 245 to 395 s each on 16 vCPUs (AMD EPYC).", "melt and quench of the film with PET-MAD, 16 runs (130 atoms): 1,498 to 1,637 s each on 4 vCPUs (AMD EPYC).", "relaxation of the sheet on the film with PET-MAD and D3, 16 runs (166 atoms): 417 to 901 s each on 4 vCPUs (AMD EPYC).", "r²SCAN+rVV10 relaxation of the stack in our DFT code, 16 runs (166 atoms): 62 to 197 s each on 16 vCPUs (AMD EPYC, Intel Xeon)."]}